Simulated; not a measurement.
{"series": "MoOF* → MoF* + O* on Mo(110)", "what_changes": "the layer that covers the face", "about": "These values are gathered from the members' own records, and the series may have further members that aren't given here. A pair of members is compared in the methods that have both. The methods disagree on it if two put it in opposite orders, each by more than any stated margin, and it's otherwise too close to tell if one is within that margin. Signs are counted likewise. A percentage is null where the mean size is within the margin. Agreement between methods doesn't show that they're right.", "quantities": [{"quantity": "the top above the reactants, in eV", "methods_and_checks": ["Plane-wave PAW DFT. rev-vdW-DF2 made the structures and vibrations, from starts that learned potentials proposed, and r²SCAN+rVV10, optB88-vdW and RPBE are single points on those structures. optB88-vdW is close kin to rev-vdW-DF2, so their agreement shows little. RPBE has no dispersion, so it binds large fragments too weakly, to the slab and to each other. A star marks what is adsorbed. Energies are electronic, with no zero-point energy unless they say so. PET-MAD ran with D3 dispersion. A covered cell keeps its whole layer, and no barrier to getting through that is counted. Against 15 barriers of small molecules on Ru, Rh, Ir and NiAl, derived from measurements (three are those of functionals that match molecular beams, one of them RPBE), the mean absolute error was 0.41 eV (46% of the mean size) in rev-vdW-DF2, 0.50 (55%) in r²SCAN+rVV10, 0.35 (39%) in optB88-vdW and 0.16 (18%) in RPBE. On average rev-vdW-DF2 put the 7 from the gas 0.56 eV (77%) too low, the 5 splittings on the surface 0.29 eV (31%) too low and the 3 recombinations 0.28 eV (22%) too high. In rev-vdW-DF2, 29 differences between them of over 0.2 eV (0.87 on average) were 58% off, and 86% had the right sign. So rev-vdW-DF2 missed our pass mark (0.2 eV and 25%, with differences under 50% off and 85% right in sign). RPBE met it. Trends between faces are barely tested. No measured case had a halogen, a precursor or a large ligand, or was on Mo or a silicide. That check is of clean faces. Among spectators only two values were checked, water's binding among O on Ru and CO's barrier to burning among O on Rh (with 0.44 of a layer, against the measured 0.5), and the mean absolute error was 0.18 eV (20% of the mean size) in rev-vdW-DF2, 0.33 (37%) in r²SCAN+rVV10, 0.18 (21%) in optB88-vdW and 0.27 (30%) in RPBE. These are too few for a pass."], "members": [{"member": "none", "rev-vdW-DF2": 0.67, "r²SCAN+rVV10": 0.67, "optB88-vdW": 0.65, "RPBE": 0.56}, {"member": "O*, 7 in the cell, or 6.2 a nm²", "note": "Its own record lists doubts. ", "rev-vdW-DF2": 0.69, "r²SCAN+rVV10": 0.67, "optB88-vdW": 0.69, "RPBE": 0.74}, {"member": "N*, 8 in the cell, or 7.1 a nm²", "note": "Its own record lists doubts. ", "rev-vdW-DF2": 0.35, "r²SCAN+rVV10": 0.37, "optB88-vdW": 0.36, "RPBE": 0.38}, {"member": "C*, 10 in the cell, or 8.9 a nm²", "note": "Its own record lists doubts. ", "rev-vdW-DF2": 0.22, "r²SCAN+rVV10": 0.29, "optB88-vdW": 0.13, "RPBE": -0.02}], "agreement": {"margin": 0.05, "all methods but RPBE": {"on_each_member's_sign": {"agree": 4, "disagree": 0}, "on_each_pair's_order": {"agree": 5, "disagree": 0, "too_close_to_tell": 1}}, "all methods": {"on_each_member's_sign": {"agree": 3, "disagree": 0, "too_close_to_tell": 1}, "on_each_pair's_order": {"agree": 5, "disagree": 0, "too_close_to_tell": 1}}, "r²SCAN+rVV10 against rev-vdW-DF2": {"on_each_member's_sign": {"agree": 4, "disagree": 0}, "on_each_pair's_order": {"agree": 5, "disagree": 0, "too_close_to_tell": 1}, "mean_difference": 0.0175, "mean_absolute_difference_as_percent_of_the_mean_size": 5.7, "mean_absolute_difference_in_changes_between_members_as_percent_of_their_mean_size": 16.8}, "optB88-vdW against rev-vdW-DF2": {"on_each_member's_sign": {"agree": 4, "disagree": 0}, "on_each_pair's_order": {"agree": 5, "disagree": 0, "too_close_to_tell": 1}, "mean_difference": -0.025, "mean_absolute_difference_as_percent_of_the_mean_size": 6.2, "mean_absolute_difference_in_changes_between_members_as_percent_of_their_mean_size": 18.5}, "RPBE against rev-vdW-DF2": {"on_each_member's_sign": {"agree": 3, "disagree": 0, "too_close_to_tell": 1}, "on_each_pair's_order": {"agree": 5, "disagree": 0, "too_close_to_tell": 1}, "mean_difference": -0.0675, "mean_absolute_difference_as_percent_of_the_mean_size": 22.3, "mean_absolute_difference_in_changes_between_members_as_percent_of_their_mean_size": 58.4}}}]}